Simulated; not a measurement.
{"formula": "MgMnSe2", "space_group": "R3m", "property": "Bader charges", "method": {"name": "r²SCAN+rVV10, with Bader's analysis of the density", "program": "our DFT code", "known_error": "In our tests on over 100 crystals, our DFT code's and VASP's mean charges of an element differed by 0.01 e in the median, and by about 0.3 e at most, in perchlorates, where our DFT code's match a calculation with all the electrons."}, "notes": ["Sites are numbered by element in the order of the structure's list, and are given only where an element's atoms differ by 0.05 e or more.", "A Bader charge is not an oxidation state: in a salt it's usually smaller, and in an alloy it also counts how the atoms share the space.", "Our own script averages the atoms' charges, and gives any maximum of the density on a bond between two like atoms of a non-metal or metalloid to those atoms.", "The remaining notes are on the crystal's structure and ground state.", "Without a U, the gap in r²SCAN+rVV10 of a compound with moments on an open d shell can be several times too narrow.", "r²SCAN+rVV10 can choose the wrong magnetic order, or give one to a crystal that really has none."], "caution": "The crystal's structure or ground state is in some doubt; see the notes after the results.", "structure": {"cell": {"a": 4.156, "c": 20.371}, "sites": [["Mg", "3a", 0, 0, 0], ["Mn", "3a", 0, 0, 0.5], ["Se", "3a", 0, 0, 0.1263], ["Se", "3a", 0, 0, 0.6242]], "relaxed_in": "r²SCAN+rVV10", "starting_structure": "a calculated one from the Alexandria database"}, "values": {"mean_charges_e": {"Mg": 1.65, "Mn": 1.13, "Se": -1.39}, "charges_of_unlike_sites_e": {"Se1": -1.26, "Se2": -1.52}, "mean_basin_volumes_Å3": {"Mg": 6.7, "Mn": 15.4, "Se": 39.7}}, "ground_state": {"method": "r²SCAN+rVV10", "program": "our DFT code", "energy_above_hull_meV_per_atom": 33, "magnetic_order": "antiferromagnetic"}, "notes_on_the_results": {"notes": ["The remaining notes are on the crystal's structure and ground state.", "A non-collinear magnetic order, of which none was calculated, is likely to be lower.", "In its magnetic order, a distortion strains the crystal by up to 0.4%, which is averaged out in the structure that is given."]}, "run_times": {"this_property": ["Our DFT code, r²SCAN+rVV10 single point with Bader charges (8 atoms, 192 k-points, spin-polarised): 23 s on 16 vCPUs (AMD EPYC)."]}}